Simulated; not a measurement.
{"formula": "LaIrAl4", "space_group": "Pmma", "property": "orbital make-up of the electronic states", "method": {"name": "r²SCAN, with Löwdin's projections of the states", "program": "our DFT code", "known_error": "In our tests on 61 crystals, our DFT code and VASP agreed within 0.05 eV on a centre and 1 point on a share nine times in ten, but another choice of orbitals often changes a share by 10 to 60% of itself, and typically moves a centre by 0.1 eV, or by 0.3 for an early metal's d and 0.7 for a metal's p."}, "notes": ["Our DFT code projects the states on free atoms' orbitals, made orthogonal by Löwdin's method, and our own script averages over energy, so counts and shares are approximate.", "A shell's centre is the mean energy of the middle 80% of its filled states, over all its element's atoms, and its marks are the means around their 10% and 90% points. Its count includes its share of the bonds, so a formally empty shell has one too.", "Energies are from the Fermi level, and states are counted down to −12 eV, or −17 for La 5d and Al 3p. A shell may have gaps between its marks, so its centre is a mean and needn't be a level. Weight in a distant band can pull a mark far out, and the centre too.", "Densities of states are of both spins, and are converged to about 5%, except beside narrow peaks and in dips. Those at the Fermi level are averaged over about 0.1 eV, so beside a steep edge they take in its tail.", "The rest of the states lies in shells that aren't named, such as most elements' outer s, or in no orbital, as between the atoms. Most metals' empty p shells aren't projected on, so their neighbours' counts and shares take in part of that weight.", "The d shell of La is wide enough to take in part of the neighbours' states, so its weight in the filled states and at the Fermi level can be too high.", "The f shell of La is empty in the free atom, so its count is mixed in from other states, and its weight in the filled states and at the Fermi level depends much on the projection.", "These states are calculated without spin–orbit coupling, which would split Ir 5d."], "structure": {"cell": {"a": 7.788, "b": 4.169, "c": 7.109}, "sites": [["La", "2e", 0.25, 0, 0.3781], ["Ir", "2e", 0.25, 0, 0.8077], ["Al", "2a", 0, 0, 0], ["Al", "2f", 0.25, 0.5, 0.0419], ["Al", "4j", 0.0674, 0.5, 0.7037]], "relaxed_in": "r²SCAN", "starting_structure": "a calculated one from the Open Quantum Materials Database"}, "values": {"filled_shells": {"La 5d": {"electrons_per_atom": 2.3, "centre_eV": -2.8, "lower_mark_eV": -6.1, "upper_mark_eV": -0.8}, "La 4f": {"electrons_per_atom": 0.2, "centre_eV": -1.83, "lower_mark_eV": -4.5, "upper_mark_eV": -0.5}, "Ir 5d": {"electrons_per_atom": 8.1, "centre_eV": -3.99, "lower_mark_eV": -5.8, "upper_mark_eV": -2.0}, "Al 3p": {"electrons_per_atom": 2.1, "centre_eV": -3.8, "lower_mark_eV": -8.0, "upper_mark_eV": -1.2}}, "states_at_the_fermi_level_per_eV_per_atom": 0.16, "mean_states_per_eV_per_atom_in_ranges_from_the_fermi_level": {"−1.5 to 0 eV": 0.3, "−0.3 to 0 eV": 0.13, "0 to 0.3 eV": 0.34, "0 to 1.5 eV": 0.58}, "shares_at_the_fermi_level_percent": {"La 5d": 41, "Al 3p": 33, "Ir 5d": 9, "La 4f": 5, "the rest": 12}, "states_at_the_fermi_level_per_eV_per_atom_of_its_element": {"La 5d": 0.4, "La 4f": 0.049, "Ir 5d": 0.084, "Al 3p": 0.078}}, "ground_state": {"method": "r²SCAN", "program": "our DFT code", "energy_above_hull_meV_per_atom": 44, "magnetic_order": "none"}, "notes_on_the_results": {"notes": ["Within 1.5 eV of the Fermi level the density of states, per eV and atom and averaged over about 0.1 eV, is highest (0.84) at the upper end of that range. Within 1.5 eV of the Fermi level it is lowest (0.12) at −0.30 eV."]}, "run_times": {"this_property": ["Our DFT code, r²SCAN single point with density of states (12 atoms, 225 k-points, 1,440-point k-mesh for the density of states): 25 s on 16 vCPUs (Intel Xeon)."]}}